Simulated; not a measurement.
{"formula": "Ca2AlTiSi2O9F", "space_group": "P1", "property": "elastic stiffness", "method": {"name": "r²SCAN, from the stresses under strains of about 1% with the atoms relaxed, at 0 K", "program": "dft", "known_error": "In our tests of r²SCAN on semiconductors and insulators without moments, the bulk modulus was typically 6% from the measured one (167 crystals), and the shear modulus 4%, mostly too high (57)."}, "notes": ["The constants are the independent ones, in Voigt's notation, with x along a and y in the plane of a and b.", "The first three moduli are a polycrystal's, as Hill's means of Reuss's and Voigt's bounds, and they give the sound speeds and the Debye temperature. The hydrostatic bulk modulus is a single crystal's, in the limit of zero pressure. The minimum conductivity is Cahill's estimate of what vibrations alone would carry in the same solid fully disordered, at high temperature, and isn't the crystal's.", "An elastically stable crystal can still have unstable vibrations.", "The remaining notes are on the crystal's structure and ground state.", "In a wide-gap oxide of Ti, V, Nb, Ta, Mo or W, the gap in r²SCAN is typically 0 to 15% below the measured edge of absorption, by our tests."], "caution": "The crystal's structure or ground state is in some doubt; see the notes after the results.", "values": {"bulk_modulus_GPa": 133, "shear_modulus_GPa": 74.9, "young_modulus_GPa": 189, "poisson_ratio": 0.26, "elastically_stable": true, "elastic_constants_GPa": {"C11": 261, "C12": 94.7, "C13": 86.6, "C22": 264, "C23": 73.1, "C33": 218, "C44": 82.9, "C55": 67.3, "C66": 95.2, "C14": -1.3, "C15": 37.7, "C16": -37.3, "C24": 36.9, "C25": 10.8, "C26": -21.6, "C34": -0.3, "C35": 3.6, "C36": -4.2, "C45": 19.8, "C46": 13.0, "C56": 15.0}, "density_g_per_cm3": 3.47, "hydrostatic_bulk_modulus_GPa": 127, "bulk_modulus_bounds_GPa": [127, 139], "shear_modulus_bounds_GPa": [68.2, 81.6], "universal_anisotropy_index": 1.1, "bulk_over_shear_modulus": 1.77, "young_moduli_along_x_y_z_GPa": [172, 200, 178], "linear_compressibilities_along_x_y_z_per_TPa": [2.65, 2.46, 2.79], "longitudinal_sound_speed_km_per_s": 8.2, "transverse_sound_speed_km_per_s": 4.65, "mean_sound_speed_km_per_s": 5.17, "debye_temperature_K": 688, "minimum_lattice_thermal_conductivity_W_per_m_K": 1.9}, "structure": {"cell": {"a": 5.358, "b": 5.423, "c": 7.043, "alpha": 104.78, "beta": 104.12, "gamma": 105.8}, "sites": [["Ca", "1a", 0, 0, 0], ["Ca", "1a", 0.3387, 0.6746, 0.5297], ["Al", "1a", 0.6697, 0.3357, 0.7703], ["Ti", "1a", 0.6754, 0.3291, 0.2452], ["Si", "1a", 0.3473, 0.6474, 0.0104], ["Si", "1a", 0.9886, 0.0255, 0.5226], ["O", "1a", 0.0405, 0.5762, 0.8498], ["O", "1a", 0.2966, 0.0979, 0.6802], ["O", "1a", 0.3574, 0.4466, 0.1506], ["O", "1a", 0.4187, 0.9559, 0.1724], ["O", "1a", 0.5619, 0.6423, 0.8804], ["O", "1a", 0.7423, 0.2687, 0.0132], ["O", "1a", 0.772, 0.0322, 0.6495], ["O", "1a", 0.9148, 0.7136, 0.3686], ["O", "1a", 0.983, 0.2259, 0.3832], ["F", "1a", 0.5948, 0.4032, 0.5255]], "relaxed_in": "r²SCAN", "starting_structure": "a calculated one from the Materials Project"}, "ground_state": {"method": "r²SCAN", "program": "dft", "energy_above_hull_meV_per_atom": 0, "magnetic_order": "none"}, "notes_on_the_results": {"notes": ["The remaining notes are on the crystal's structure and ground state.", "Learned potentials relaxed some other structures of this formula and put them higher, and DFT didn't calculate them, so one may still be lower."]}, "run_times": {"this_property": ["r²SCAN relaxation in a fixed cell for the elastic constants, 13 runs (16 atoms, 120 k-points): from 15 s (1 step) to 37 s (5 steps) on 16 vCPUs (AMD EPYC), summing to 6.7 min."]}}